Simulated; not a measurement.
{"formula": "LiTmSn", "space_group": "P6_3mc", "property": "Mössbauer parameters", "of": {"nucleus": "119Sn"}, "method": {"name": "r²SCAN", "program": "our DFT code", "known_error": "In our tests its isomer shifts missed 27 measured ones by 0.12 mm/s on average, and its splittings were typically a quarter off, and too large for tin(II)."}, "notes": ["The parameters are for atoms at rest. Velocities are for the γ ray of 23.87 keV. The splitting has the sign of eQVzz, for the excited level's tabulated quadrupole moment Q of −132 mb (Stone, IAEA, INDC(NDS)-0833, 2021). A site's number counts its element's sites in the structure's order.", "The isomer shift is against CaSnO₃ or SnO₂, from the density at the nucleus by a straight line that is fitted to the measured shifts of 27 sites. How well it ranks similar crystals hasn't been tested. Any hyperfine field from the 4f moments of Tm is left out.", "Spin–orbit coupling is left out, which can move the gradients at and beside Sn. In our tests it moved some heavy elements' by next to nothing, and Bi's in Bi₂Se₃ by over half.", "The remaining notes are on the crystal's structure and ground state.", "Tm is calculated as trivalent, with its 4f electrons held in the core, so their moment and levels are left out. Its PAW file is pslibrary's, regenerated with an added f projector that was set by agreement with VASP.", "The ground state's values with spin–orbit coupling are our DFT code's without it, plus the changes that VASP finds in r²SCAN, since our DFT code can't add it with our PAW files that hold 4f electrons in the core."], "caution": "The crystal's structure or ground state is in some doubt; see the notes after the results.", "values": {"sites": {"Sn1": {"isomer_shift_mm_per_s": 1.72, "quadrupole_splitting_mm_per_s": -0.27, "Vzz_1e21_V_per_m2": 3.2, "asymmetry": 0, "Vzz_axis": "along c (towards a neighbouring Li)"}, "Sn2": {"isomer_shift_mm_per_s": 1.73, "quadrupole_splitting_mm_per_s": -0.47, "Vzz_1e21_V_per_m2": 5.61, "asymmetry": 0.26, "Vzz_axis": "at 59° to its shortest bond (to Li)"}}, "mean_isomer_shift_mm_per_s": 1.73}, "structure": {"cell": {"a": 9.255, "c": 7.195}, "sites": [["Li", "2b", "1/3", "2/3", 0], ["Li", "6c", 0.1668, 0.8332, 0.384], ["Tm", "2a", 0, 0, 0.1744], ["Tm", "6c", 0.4884, 0.5116, 0.6809], ["Sn", "2b", "1/3", "2/3", 0.4165], ["Sn", "6c", 0.1667, 0.8333, 0.9438]], "relaxed_in": "r²SCAN", "starting_structure": "a calculated one from the Materials Project"}, "ground_state": {"method": "r²SCAN", "program": "our DFT code", "energy_above_hull_meV_per_atom": 0, "magnetic_order_without_4f_moments": "none"}, "notes_on_the_results": {"notes": ["By Löwdin's projections, Sn1's valence shell holds 1.36 s and 3.64 p electrons, of which the p orbital along the axis of Vzz holds 1.20 electrons, and the two across it 1.22 each on average; Sn2's valence shell holds 1.36 s and 3.61 p electrons, of which the p orbital along the axis of Vzz holds 1.17 electrons, and the two across it 1.22 each on average. These counts move charge from anions to cations, so they compare only between sites with like neighbours, and to about 0.03 electron. In our tests an imbalance of under 0.2 electron followed the gradient poorly. In a few test crystals an s electron was worth about +3.6 mm/s of shift, and a p electron −0.4.", "The remaining notes are on the crystal's structure and ground state.", "The ground state's bands, in r²SCAN, touch or overlap only slightly, and that functional can close a real gap."]}, "run_times": {"this_property": ["Our DFT code, r²SCAN single point with electric field gradients, 2 runs (24 atoms): 20 s (189 k-points) and 31 s (441 k-points) on 16 vCPUs (AMD EPYC).", "Our DFT code, r²SCAN single point (24 atoms, 189 k-points): 30 s on 16 vCPUs (AMD EPYC).", "Together these used 22 vCPU-minutes."]}}